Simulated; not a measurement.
{"formula": "CdMn7O12", "space_group": "Im-3", "property": "phonon spectrum", "method": {"name": "harmonic phonons by finite displacements in r²SCAN+U", "program": "The DFT code for the forces and phonopy 4.13 for the interpolation, with our own scripts for the force constants and sums", "known_error": "In our tests on crystals that r²SCAN makes magnetic metals, the highest optical frequency at Γ, without any longitudinal shift, was typically 4% from the measured one and at worst 19% (12 crystals), but it gave a stable ferromagnet (hcp Co) a large imaginary mode in two programs."}, "notes": ["The force constants are from frozen waves at 3 distinct wavevectors, on a superlattice that is at least 12 Å across. The softest waves were calculated again with more k-points.", "The electrons are smeared by 0.15 eV, which weakens any anomaly that comes from the Fermi surface.", "The sums over the modes are given whether or not the crystal survives to each temperature, and leave out anharmonicity, thermal expansion, the electrons' part and the spins' part.", "The k-points can move a metal's low modes far: in our tests a denser mesh raised one by half in one metal, and made a large imaginary one real in another.", "An instability that the Fermi surface causes between the calculated wavevectors could be missed, as could a weak one to a uniform strain.", "The Debye temperature is that of a Debye spectrum with the same mean frequency, and can lie far from the usual one, which rests on the sound waves.", "The dispersion's lines are in the reciprocal axes of the conventional cell, and run from Γ up to the wave that doubles the primitive cell. A point with * is interpolated, which is least sure for the lowest branches, and can make a real mode imaginary.", "The remaining notes are on the crystal's structure and ground state.", "r²SCAN+U can choose the wrong magnetic order, or give one to a crystal that really has none."], "caution": "Some of these results are doubtful; see the notes after them.", "structure": {"cell": {"a": 7.386}, "sites": [["Cd", "2a", 0, 0, 0], ["Mn", "6b", 0, 0.5, 0.5], ["Mn", "8c", 0.25, 0.25, 0.25], ["O", "24g", 0, 0.1786, 0.3097]], "relaxed_in": "r²SCAN+U (U = 1.7 eV on Mn)", "starting_structure": "a calculated one from the Materials Project"}, "values": {"has_imaginary_modes": false, "highest_frequency_cm-1": 593, "optical_frequencies_at_gamma_cm-1": [71, 71, 71, 98, 98, 98, 140, 140, 140, 172, 172, 172, 213, 227, 227, 236, 236, 236, 284, 284, 291, 291, 291, 314, 314, 314, 316, 316, 316, 344, 344, 344, 405, 405, 405, 416, 416, 416, 425, 494, 494, 494, 509, 509, 509, 511, 515, 542, 542, 551, 551, 551, 581, 581, 593, 593, 593], "frequencies_at_zone_boundary_cm-1": {"N": [54, 70, 73, 78, 95, 101, 103, 108, 127, 130, 133, 138, 155, 164, 180, 219, 225, 229, 245, 247, 256, 261, 267, 281, 283, 287, 318, 328, 331, 345, 348, 363, 368, 369, 371, 376, 381, 417, 419, 422, 424, 437, 439, 446, 459, 468, 491, 498, 504, 523, 526, 535, 540, 556, 561, 567, 568, 577, 583, 586], "H": [58, 58, 58, 78, 78, 78, 90, 90, 90, 168, 168, 168, 180, 180, 180, 209, 209, 209, 269, 269, 269, 275, 275, 275, 292, 304, 304, 342, 342, 342, 344, 344, 344, 352, 352, 368, 377, 377, 382, 382, 382, 453, 477, 477, 477, 525, 525, 525, 533, 533, 533, 556, 556, 556, 563, 563, 563, 564, 591, 591]}, "dispersion_cm-1": {"(ζ, 0, 0)": {"ζ = 0": [0, 0, 0, 71, 71, 71, 98, 98, 98, 140, 140, 140, 172, 172, 172, 213, 227, 227, 236, 236, 236, 284, 284, 291, 291, 291, 314, 314, 314, 316, 316, 316, 344, 344, 344, 405, 405, 405, 416, 416, 416, 425, 494, 494, 494, 509, 509, 509, 511, 515, 542, 542, 551, 551, 551, 581, 581, 593, 593, 593], "ζ = 1/2*": [62, 68, 77, 82, 85, 98, 100, 103, 103, 119, 134, 152, 162, 172, 176, 209, 211, 216, 247, 248, 263, 272, 276, 285, 297, 302, 302, 330, 338, 340, 341, 348, 350, 351, 365, 366, 385, 399, 401, 428, 430, 435, 436, 463, 484, 493, 501, 512, 513, 523, 533, 545, 554, 554, 556, 567, 575, 581, 582, 591], "ζ = 1": [58, 58, 58, 78, 78, 78, 90, 90, 90, 168, 168, 168, 180, 180, 180, 209, 209, 209, 269, 269, 269, 275, 275, 275, 292, 304, 304, 342, 342, 342, 344, 344, 344, 352, 352, 368, 377, 377, 382, 382, 382, 453, 477, 477, 477, 525, 525, 525, 533, 533, 533, 556, 556, 556, 563, 563, 563, 564, 591, 591]}, "(ζ, ζ, 0)": {"ζ = 0": [0, 0, 0, 71, 71, 71, 98, 98, 98, 140, 140, 140, 172, 172, 172, 213, 227, 227, 236, 236, 236, 284, 284, 291, 291, 291, 314, 314, 314, 316, 316, 316, 344, 344, 344, 405, 405, 405, 416, 416, 416, 425, 494, 494, 494, 509, 509, 509, 511, 515, 542, 542, 551, 551, 551, 581, 581, 593, 593, 593], "ζ = 1/4*": [37, 54, 72, 74, 77, 94, 99, 114, 118, 123, 132, 140, 156, 168, 169, 224, 225, 229, 236, 250, 254, 260, 264, 270, 287, 296, 302, 321, 327, 332, 344, 345, 357, 370, 375, 389, 391, 394, 401, 403, 404, 434, 483, 486, 491, 498, 504, 507, 510, 516, 521, 541, 547, 552, 555, 569, 580, 582, 586, 586], "ζ = 1/2": [54, 70, 73, 78, 95, 101, 103, 108, 127, 130, 133, 138, 155, 164, 180, 219, 225, 229, 245, 247, 256, 261, 267, 281, 283, 287, 318, 328, 331, 345, 348, 363, 368, 369, 371, 376, 381, 417, 419, 422, 424, 437, 439, 446, 459, 468, 491, 498, 504, 523, 526, 535, 540, 556, 561, 567, 568, 577, 583, 586]}, "(ζ, ζ, ζ)": {"ζ = 0": [0, 0, 0, 71, 71, 71, 98, 98, 98, 140, 140, 140, 172, 172, 172, 213, 227, 227, 236, 236, 236, 284, 284, 291, 291, 291, 314, 314, 314, 316, 316, 316, 344, 344, 344, 405, 405, 405, 416, 416, 416, 425, 494, 494, 494, 509, 509, 509, 511, 515, 542, 542, 551, 551, 551, 581, 581, 593, 593, 593], "ζ = 1/2*": [66, 66, 66, 98, 98, 98, 100, 100, 134, 134, 134, 152, 152, 152, 194, 219, 219, 219, 230, 253, 253, 253, 271, 271, 306, 306, 306, 341, 341, 341, 355, 355, 370, 370, 370, 419, 419, 419, 422, 423, 423, 436, 437, 437, 437, 461, 461, 461, 503, 503, 503, 547, 551, 551, 551, 562, 562, 580, 580, 580], "ζ = 1": [58, 58, 58, 78, 78, 78, 90, 90, 90, 168, 168, 168, 180, 180, 180, 209, 209, 209, 269, 269, 269, 275, 275, 275, 292, 304, 304, 342, 342, 342, 344, 344, 344, 352, 352, 368, 377, 377, 382, 382, 382, 453, 477, 477, 477, 525, 525, 525, 533, 533, 533, 556, 556, 556, 563, 563, 563, 564, 591, 591]}}, "density_of_states": {"bin_width_cm-1": 40, "percent_of_modes": [0, 6, 8, 7, 4, 6, 8, 6, 9, 9, 6, 4, 9, 9, 9]}, "mean_frequency_cm-1": 333, "mean_frequency_by_element_cm-1": {"Cd": 79, "Mn": 276, "O": 387}, "debye_temperature_of_the_mean_frequency_K": 638, "widest_gap_cm-1": 0, "zero_point_energy_meV_per_atom": 61.9, "vibrational_free_energy_meV_per_atom": {"50 K": 62, "100 K": 60, "200 K": 50, "298 K": 33, "600 K": -56, "1000 K": -231}, "vibrational_entropy_J_per_K_mol_atoms": {"50 K": 1.5, "100 K": 5.1, "200 K": 13.2, "298 K": 20.3, "600 K": 35.6, "1000 K": 47.8}, "isochoric_heat_capacity_J_per_K_mol_atoms": {"50 K": 3.1, "100 K": 7.8, "200 K": 15.7, "298 K": 19.7, "600 K": 23.4, "1000 K": 24.4}, "isochoric_specific_heat_at_298_K_J_per_g_K": 0.572, "mean_on_site_force_constant_N_per_m": {"Cd": 52, "Mn": 306, "O": 163}, "rms_displacement_along_one_axis_at_298_K_Å": {"Cd": 0.114, "Mn": 0.075, "O": 0.096}, "rms_displacement_along_one_axis_at_0_K_Å": {"Cd": 0.046, "Mn": 0.04, "O": 0.06}}, "ground_state": {"method": "r²SCAN+U", "program": "dft", "energy_above_hull_meV_per_atom": 30, "magnetic_order": "ferromagnetic", "kind_of_order_is_decided_in_this_method": false}, "notes_on_the_results": {"notes": ["The zone's boundary is listed only where a wave doubles the cell. The softest mode there has 70% of its kinetic energy on Cd and 24% on Mn, and moves the atoms mostly across the wavevector. Cd moves furthest.", "The spectrum has no gap wider than 6 cm⁻¹.", "It's calculated as a metal, without LO–TO splitting, so if the real crystal has a gap, the top of each band of modes may be too low.", "The forces are those of its calculated ferromagnetic order at 0 K.", "The remaining notes are on the crystal's structure and ground state.", "The Mn ions lie on a symmetry axis and, by a rough count from the net moment, may have their d level partly filled, and no run started from a Jahn–Teller distortion that alternates from ion to ion. So r²SCAN+U could have missed a gap that needs such a distortion, or an order of the orbitals or charges.", "The ground state's Fermi level lies about 1.0 eV above a gap of about 0.4 eV, with 3 electrons between them for every 20 atoms.", "The crystal comes out as a metal with its U, which suits insulators: a U favours moments, and an order of charges or orbitals that would open a gap can be missed."]}, "run_times": {"this_property": ["r²SCAN+U single point, 35 runs (spin-polarised): from 7 s (20 atoms, 8×8×8 k-mesh) to 31 min (40 atoms, 432 k-points) on 16 vCPUs, summing to 3.6 h.", "phonopy, phonon spectrum and thermal properties from given force constants (20 atoms): 2 s on 4 vCPUs (Intel Xeon).", "phonopy, phonon density of states from given force constants (20 atoms): 1 s on 4 vCPUs (Intel Xeon).", "phonopy, phonon dispersion from given force constants (20 atoms): 1 s on 4 vCPUs (Intel Xeon).", "Together these used 57 vCPU-hours."]}}